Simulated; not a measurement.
{"formula": "KB5O7(OH)2", "space_group": "P2_1/c", "property": "refractive index and optical absorption", "method": {"name": "r²SCAN by independent particles, moved to HSE06's gap, without excitons, local fields, phonons or spin–orbit coupling", "program": "dft", "known_error": "In our tests on 54 crystals with direct gaps over 1.2 eV, it missed the refractive index measured below the gap by 3% on average, while Abbe numbers were about a quarter too high, and absorption near the edge was often only half the measured."}, "notes": ["The onsets share the error of HSE06's gap. In our tests on 19 crystals other than halides to which it gave over 6 eV, HSE06 missed the measured gap, mostly an edge of absorption, by 0.65 eV on average, and was usually too narrow.", "The remaining notes are on the crystal's structure and ground state.", "The gap in r²SCAN is typically 20 to 30% too narrow, by our tests."], "structure": {"cell": {"a": 7.675, "b": 9.053, "c": 12.274, "beta": 119.13}, "sites": [["K", "4e", 0.1518, 0.0763, 0.2654], ["H", "4e", 0.1932, 0.0899, 0.0268], ["H", "4e", 0.4486, 0.5782, 0.6444], ["B", "4e", 0.019, 0.7516, 0.036], ["B", "4e", 0.2588, 0.5635, 0.075], ["B", "4e", 0.2786, 0.7028, 0.2532], ["B", "4e", 0.38, 0.6491, 0.4726], ["B", "4e", 0.4545, 0.1576, 0.5719], ["O", "4e", 0.087, 0.7324, 0.6601], ["O", "4e", 0.0987, 0.6466, 0.9905], ["O", "4e", 0.1329, 0.167, 0.0532], ["O", "4e", 0.2507, 0.631, 0.3504], ["O", "4e", 0.3155, 0.0465, 0.5207], ["O", "4e", 0.3518, 0.5915, 0.1979], ["O", "4e", 0.3571, 0.5623, 0.5564], ["O", "4e", 0.4242, 0.6747, 0.805], ["O", "4e", 0.4685, 0.2467, 0.4842]], "relaxed_in": "r²SCAN", "starting_structure": "a calculated one from the Materials Project"}, "values": {"refractive_index_at_long_wavelengths": 1.51, "electronic_permittivity": 2.28, "refractive_index_at_589_nm": 1.52, "refractive_index_at_589_nm_by_polarisation": {"at 4° from a": 1.49, "along b": 1.51, "nearly perpendicular to the ab plane": 1.56}, "birefringence_at_long_wavelengths": 0.062, "birefringence_at_589_nm": 0.064, "abbe_number": 83, "onset_of_direct_absorption_at_1_per_μm_eV": 8.17, "onset_above_band_gap_eV": 0.49, "onset_of_direct_absorption_at_10_per_μm_eV": 8.67, "direct_absorption_at_589_nm_per_μm": 0, "efficiency_of_an_ideal_solar_cell_0.5_μm_thick_by_direct_absorption_percent": 0.0}, "ground_state": {"method": "r²SCAN", "program": "dft", "energy_above_hull_meV_per_atom": 0, "magnetic_order": "none"}, "notes_on_the_results": {"notes": ["Every transition is moved up by 1.12 eV, which makes the least direct gap 7.77 eV, as in HSE06. The band gap in HSE06 is 7.68 eV, and without phonons nothing is absorbed between the two.", "The transition across r²SCAN's least direct gap, at Γ, is forbidden or nearly so: its Kane energy 2|p|²/m is under 0.01 eV. The first transition at that point whose mean Kane energy is 1 eV or more lies 1.20 eV higher.", "Direct absorption that is under 1 per μm, but can still matter in a thick piece, begins at the least direct gap of 7.77 eV.", "Some polarisation reaches 1 per μm at 8.10 eV, and at 8.53 eV all of them do, a spread of 0.43 eV. The first polarisation lies along b and the last nearly perpendicular to the ab plane, 90° apart.", "Up to 15 eV, the mean ε₂, smoothed by 0.1 eV, has peaks of 2.1 at 9.8 eV and 2.4 at 11.1 eV."]}, "run_times": {"this_property": ["HSE06 single point with band energies (68 atoms, 12 k-points, bands at 6 k-points): 35 s on 32 vCPUs (AMD EPYC).", "r²SCAN single point with independent-particle optics (68 atoms, 24 k-points, 356 bands, k·p interpolation between the k-points): 76 s on 16 vCPUs (AMD EPYC).", "r²SCAN single point with independent-particle optics (68 atoms, 24 k-points, 1 k-point for the optics, 133 empty bands): 39 s on 16 vCPUs (AMD EPYC).", "Together these used 49 vCPU-minutes."]}}